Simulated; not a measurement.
{"formula": "Hf2ON2", "space_group": "P1", "property": "refractive index and optical absorption", "method": {"name": "r²SCAN by independent particles, moved to HSE06's gap, without excitons, local fields, phonons or spin–orbit coupling", "program": "dft", "known_error": "In our tests on 54 crystals with direct gaps over 1.2 eV, it missed the refractive index measured below the gap by 3% on average, while Abbe numbers were about a quarter too high, and absorption near the edge was often only half the measured."}, "notes": ["The onsets share the error of HSE06's gap. In our tests on 150 semiconductors to which it gave 1 to 4 eV, HSE06 missed the measured gap by 0.3 eV on average, and was up to about 1 eV too narrow in ionic ones.", "The remaining notes are on the crystal's structure and ground state.", "The gap in r²SCAN is typically 20 to 30% too narrow, by our tests."], "structure": {"cell": {"a": 8.683, "b": 8.696, "c": 8.703, "alpha": 109.38, "beta": 109.34, "gamma": 109.37}, "sites": [["Hf", "1a", 0, 0, 0], ["Hf", "1a", 0.0035, 0.5029, 0.5039], ["Hf", "1a", 0.0386, 0.246, 0.7152], ["Hf", "1a", 0.21, 0.4502, 0.1687], ["Hf", "1a", 0.2332, 0.207, 0.4562], ["Hf", "1a", 0.2642, 0.7167, 0.9691], ["Hf", "1a", 0.2879, 0.9674, 0.7485], ["Hf", "1a", 0.475, 0.1904, 0.22], ["Hf", "1a", 0.4995, 0.4261, 0.9334], ["Hf", "1a", 0.505, 0.9328, 0.4344], ["Hf", "1a", 0.5365, 0.7575, 0.7179], ["Hf", "1a", 0.7178, 0.4742, 0.6843], ["Hf", "1a", 0.7452, 0.2197, 0.9574], ["Hf", "1a", 0.7624, 0.717, 0.4681], ["Hf", "1a", 0.7809, 0.9653, 0.2592], ["Hf", "1a", 0.9566, 0.686, 0.2146], ["O", "1a", 0.1987, 0.9378, 0.9507], ["O", "1a", 0.2172, 0.7242, 0.2087], ["O", "1a", 0.4714, 0.6713, 0.4339], ["O", "1a", 0.4772, 0.4851, 0.6981], ["O", "1a", 0.4902, 0.1814, 0.4843], ["O", "1a", 0.736, 0.9758, 0.001], ["O", "1a", 0.9803, 0.4848, 0.7438], ["O", "1a", 0.9907, 0.4447, 0.2402], ["N", "1a", 0.0108, 0.252, 0.454], ["N", "1a", 0.0243, 0.7604, 0.4989], ["N", "1a", 0.0244, 0.9423, 0.2254], ["N", "1a", 0.2388, 0.1707, 0.6915], ["N", "1a", 0.2699, 0.2654, 0.2423], ["N", "1a", 0.2894, 0.7023, 0.7342], ["N", "1a", 0.2945, 0.4906, 0.9791], ["N", "1a", 0.5153, 0.9892, 0.6949], ["N", "1a", 0.5183, 0.9548, 0.1928], ["N", "1a", 0.5222, 0.2261, 0.0124], ["N", "1a", 0.702, 0.6805, 0.1949], ["N", "1a", 0.7207, 0.4415, 0.4269], ["N", "1a", 0.7636, 0.4537, 0.9298], ["N", "1a", 0.7805, 0.9877, 0.5145], ["N", "1a", 0.7932, 0.7495, 0.7421], ["N", "1a", 0.9756, 0.2032, 0.9241]], "relaxed_in": "r²SCAN", "starting_structure": "a calculated one from the Materials Project"}, "values": {"refractive_index_at_long_wavelengths": 2.47, "electronic_permittivity": 6.12, "refractive_index_at_589_nm": 2.57, "refractive_index_at_589_nm_by_polarisation": {"at 36° from a": 2.56, "at 54° from a": 2.57, "at 20° from b": 2.58}, "birefringence_at_long_wavelengths": 0.018, "birefringence_at_589_nm": 0.021, "abbe_number": 21, "onset_of_direct_absorption_at_1_per_μm_eV": 3.73, "onset_above_band_gap_eV": 0.53, "onset_of_direct_absorption_at_10_per_μm_eV": 4.28, "direct_absorption_at_589_nm_per_μm": 0, "efficiency_of_an_ideal_solar_cell_0.5_μm_thick_by_direct_absorption_percent": 0.8}, "ground_state": {"method": "r²SCAN", "program": "dft", "energy_above_hull_meV_per_atom": 0, "magnetic_order": "none"}, "notes_on_the_results": {"notes": ["Every transition is moved up by 0.74 eV, which makes the least direct gap 3.24 eV, as in HSE06. The band gap in HSE06 is 3.19 eV, and without phonons nothing is absorbed between the two.", "The transition across r²SCAN's least direct gap, at Γ, is weak: its Kane energy 2|p|²/m is 0.01 eV, as a mean over polarisations. The first transition at that point whose mean Kane energy is 1 eV or more lies 1.58 eV higher.", "Direct absorption that is under 1 per μm, but can still matter in a thick piece, begins at the least direct gap of 3.24 eV.", "Some polarisation reaches 1 per μm at 3.52 eV, and at 3.94 eV all of them do, a spread of 0.42 eV. The first polarisation lies at 60° from a and the last at 34° from a, 86° apart.", "Up to 10 eV, the mean ε₂, smoothed by 0.1 eV, has peaks of 7.8 at 5.4 eV and 7.1 at 7.3 eV.", "Sunlight (AM1.5G) offers 1.1 mA/cm² above the band gap of 3.19 eV, of which a film 500 nm thick on a mirror, with no reflection at its front, absorbs 0.3. With only the radiative loss of a perfect absorber with that gap, a film's efficiency would be 0.8%."]}, "run_times": {"this_property": ["HSE06 single point with band energies (40 atoms, 3×3×3 k-mesh, bands at 9 k-points): 2.6 min on 32 vCPUs (AMD EPYC).", "r²SCAN single point with independent-particle optics (40 atoms, 48 k-points, 464 bands, k·p interpolation between the k-points): 2.7 min on 16 vCPUs (AMD EPYC).", "r²SCAN single point with independent-particle optics (40 atoms, 48 k-points, 1 k-point for the optics, 135 empty bands): 84 s on 16 vCPUs (AMD EPYC).", "Together these used 2.5 vCPU-hours."]}}